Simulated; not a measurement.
{"material": "amorphous SiO₂/largely crystalline HfO₂ with an oxide layer of 75% Ge and 25% Th", "family": "dipole layers between amorphous silica and largely crystalline hafnia", "design": {"dopant": "Ge", "codopant": "Th", "share": 25}, "added_cations_1e14_per_cm2": {"Ge": 5.44, "Th": 1.81}, "method": "Learned potentials made this structure. NEP89 quenched the two films, and PET-MAD relaxed them, and then, with every mass set to 25 u, melted the middle of the stack at 5000 K, held it at 3200 K for 4.5 ps, cooled it to 1400 K in 9 ps and then to 100 K, and relaxed it. r²SCAN at 500 eV (PAW, Γ point, dipole correction) then relaxed it for up to 12 steps, towards 0.12 eV/Å. Atoms tagged 0 stayed where the potentials put them, and those tagged 2 moved as one body. The undoped stacks' and crystalline oxides' values were calculated beforehand in the DFT code, with the same PAW files. A threshold shift is the vacuum step of a blank, which is the same stack with a layer of HfO₂, less this stack's.", "check_against_measurements": "This method missed its check: for six elements, differences between mean shifts were 0.32 V off, where 0.25 was allowed and predicting no change gives 0.44. That supports a large change's direction, and not its size. The other quantities are unchecked. No measured shift was compared for Ge. No measured shift was compared for Th.", "limits": "There is no silicon channel, gate metal or fixed charge, and the layer was put at the interface by hand. The potentials have no explicit long-range electrostatics. PET-MAD's energies favour large dipoles more than r²SCAN's do, so it probably exaggerates differences between layers. The slab's free faces can set its gap. The melt's height is fixed by an assumed volume for each oxide, which the added thickness mostly repeats.", "note": "This is one small glass. Its step scatters from glass to glass by 0.6 to 1.2 V, depending on the layer, so only the mean of many is a prediction. A state's shares are as the DFT code divides it among the atoms, and another division would give other shares.", "zero_of_the_shifts": "The blank only adds HfO₂ to HfO₂, which should shift nothing, yet its vacuum step lies 0.26 ± 0.05 V from that of the stack with no layer, for an unknown cause. So the zero of these shifts is unsure by about that much, and those from the blank were mostly more negative than the measured ones. This layer's mean shift is negative from the blank and positive from the stack with no layer, so the calculation doesn't show which way it moves a threshold.", "threshold_shift_of_all_cells_V": {"mean": -0.106, "standard_error": 0.07, "cells": 124, "mean_from_the_stack_with_no_layer": 0.166}, "r2SCAN": {"vacuum_step_hafnia_less_silica_eV": -1.162, "slab_gap_eV": 3.689, "highest_filled_state_shares": {"O": 0.94, "Si": 0.0, "Hf": 0.04, "Th": 0.01, "Ge": 0.0}, "lowest_empty_state_shares": {"O": 0.61, "Si": 0.03, "Hf": 0.05, "Th": 0.01, "Ge": 0.3}, "threshold_shift_V": -0.176, "largest_force_left_eV_per_angstrom": 0.114, "dopants": {"Ge": {"effective_coordination_number": 4.05, "oxygen_bond_angstrom": 1.76, "share_of_its_oxygens_on_Si": 0.4, "share_of_its_oxygens_on_Hf": 0.35}, "Th": {"effective_coordination_number": 6.38, "oxygen_bond_angstrom": 2.382, "share_of_its_oxygens_on_Si": 0.0, "share_of_its_oxygens_on_Hf": 0.92}}, "Si_O_Si_bridges": 43, "oxygens_on_one_Si": 10, "O_O_bonds": 0}, "structure_from_the_learned_potentials": {"cell_angstrom": [10.5, 10.5, 30.0], "elements": "O Si O O O O Si O O O Si O O O Si O O Si O Si O Si O O O Si O Si Si O Si Si O O O O Si O O O O O Si O O O O O Si Si Si Si O O O O O O O O Si O O Si Si Si O O Si O Si O Hf O O O Hf Hf Hf O O O Hf Hf O O O Hf Hf O O Hf O O O O Hf O O Hf Hf Hf O O O O O O Hf O Hf O O O O O Hf O Hf Hf O Hf O Hf O O O O O O Hf O Hf O O O O O Hf Hf O O O O O Th O O O Ge Ge O O O O O O O Th Ge Ge O O O O Ge Ge O", "tags": "101011110110010110111010100010111101110000100001001010100100000101101100222222211122122112121111122112221122211121212121212121212211221212111211111111111111111111111111", "positions_angstrom": [[10.39, 10.166, 12.608], [9.276, 6.598, 9.104], [1.932, 10.474, 11.198], [2.996, 5.014, 5.386], [6.525, 2.24, 11.294], [8.367, 8.507, 11.9], [9.911, 4.833, 12.915], [1.491, 1.255, 13.728], [1.563, 6.036, 7.117], [8.535, 6.26, 10.471], [0.985, 0.797, 12.233], [9.256, 2.443, 7.671], [2.486, 1.594, 9.111], [8.085, 10.338, 13.787], [8.118, 1.306, 7.56], [8.553, 0.536, 11.178], [5.122, 7.915, 10.897], [5.619, 5.34, 8.658], [4.088, 1.301, 11.045], [3.036, 0.487, 10.15], [4.553, 2.493, 15.769], [3.418, 9.474, 7.641], [4.635, 3.565, 12.34], [8.483, 7.932, 8.585], [5.066, 1.231, 13.406], [4.455, 5.193, 6.089], [5.246, 6.572, 5.727], [1.819, 4.564, 6.454], [6.969, 9.554, 14.69], [4.248, 5.209, 7.747], [5.092, 2.078, 12.021], [0.957, 3.545, 10.589], [2.547, 4.452, 13.522], [0.116, 4.656, 11.46], [0.328, 7.123, 9.05], [6.666, 6.382, 12.264], [8.819, 9.986, 12.383], [2.504, 4.024, 10.85], [0.644, 3.569, 8.958], [4.739, 2.2, 7.804], [10.146, 8.079, 6.676], [4.772, 8.794, 7.065], [8.15, 6.912, 11.889], [6.522, 4.073, 8.138], [7.016, 1.912, 6.526], [3.622, 9.763, 9.243], [6.17, 6.789, 8.185], [6.142, 10.227, 11.012], [5.922, 2.996, 7.047], [5.887, 7.631, 6.812], [7.133, 0.945, 10.544], [8.675, 8.676, 7.16], [9.705, 4.473, 19.045], [8.685, 10.321, 7.208], [0.641, 2.141, 11.366], [0.257, 4.085, 6.351], [2.465, 3.141, 6.975], [9.163, 6.274, 12.939], [2.119, 8.528, 7.494], [7.323, 1.287, 8.975], [10.026, 3.853, 7.804], [3.101, 0.407, 6.908], [5.366, 3.873, 5.787], [5.306, 6.404, 11.394], [0.922, 7.451, 7.556], [5.6, 1.608, 14.916], [3.932, 6.017, 12.146], [9.201, 5.213, 8.205], [3.358, 4.498, 12.143], [5.417, 5.304, 10.223], [3.167, 1.871, 7.655], [7.318, 8.254, 6.322], [9.687, 2.42, 23.084], [8.332, 9.424, 24.544], [3.081, 5.92, 24.554], [8.331, 5.92, 24.546], [9.699, 5.919, 23.077], [7.03, 4.168, 24.183], [9.699, 9.421, 23.075], [8.99, 5.958, 20.949], [0.259, 5.083, 14.286], [1.86, 9.472, 19.769], [1.785, 7.67, 24.184], [7.036, 7.671, 24.175], [4.135, 7.785, 15.743], [8.273, 0.684, 22.594], [5.882, 2.422, 24.612], [3.238, 3.668, 16.771], [0.437, 9.406, 18.349], [3.023, 4.162, 22.603], [7.987, 2.603, 18.793], [1.777, 0.672, 24.191], [7.045, 9.514, 20.891], [9.777, 7.842, 18.876], [6.748, 7.609, 19.375], [4.408, 0.59, 19.087], [5.608, 6.017, 18.95], [0.629, 2.42, 24.614], [5.552, 4.168, 22.799], [5.871, 2.239, 19.29], [2.938, 7.681, 20.437], [4.447, 5.92, 23.082], [0.303, 4.168, 22.801], [5.891, 5.925, 24.604], [2.883, 10.061, 15.409], [1.568, 4.294, 18.06], [3.036, 7.672, 22.6], [5.551, 0.674, 22.799], [4.435, 2.422, 23.091], [1.577, 6.273, 20.069], [2.977, 0.7, 20.449], [7.633, 5.064, 14.872], [5.892, 9.419, 24.605], [4.206, 9.349, 20.978], [5.562, 7.672, 22.788], [6.356, 4.411, 19.796], [7.03, 0.673, 24.183], [6.862, 2.155, 20.972], [4.446, 9.422, 23.083], [0.275, 6.007, 18.374], [3.073, 2.423, 24.572], [5.661, 9.438, 19.47], [8.274, 4.161, 22.595], [8.271, 3.952, 20.445], [0.64, 5.924, 24.608], [9.513, 2.388, 20.972], [3.081, 9.423, 24.556], [4.174, 7.91, 18.697], [0.303, 0.675, 22.8], [3.022, 0.684, 22.605], [7.976, 6.518, 16.076], [9.343, 2.929, 16.047], [1.778, 4.167, 24.19], [8.324, 2.422, 24.563], [7.612, 8.442, 15.646], [0.314, 7.671, 22.791], [4.207, 6.063, 20.774], [8.287, 7.672, 22.59], [8.298, 0.71, 20.427], [8.425, 7.875, 20.528], [1.693, 2.047, 19.77], [0.639, 9.418, 24.607], [6.845, 0.42, 18.84], [4.17, 3.254, 18.474], [6.683, 5.904, 17.348], [2.714, 4.083, 20.145], [9.05, 3.496, 13.196], [3.92, 5.592, 17.851], [6.073, 8.756, 13.581], [1.823, 5.787, 14.398], [8.286, 3.462, 14.787], [2.595, 5.544, 15.933], [1.66, 7.609, 17.597], [9.559, 9.471, 21.007], [4.154, 2.393, 20.941], [1.831, 2.258, 16.35], [1.897, 7.506, 14.077], [9.75, 0.39, 18.884], [10.228, 2.478, 17.968], [1.616, 0.765, 15.425], [3.226, 8.636, 14.454], [6.047, 0.136, 15.509], [9.772, 6.178, 16.709], [3.653, 9.194, 12.849], [6.943, 2.418, 14.671], [5.254, 9.18, 12.094], [3.261, 7.065, 17.101], [0.515, 0.009, 16.599]]}, "structure_after_r2SCAN": {"cell_angstrom": [10.5, 10.5, 30.0], "elements": "O Si O O O O Si O O O Si O O O Si O O Si O Si O Si O O O Si O Si Si O Si Si O O O O Si O O O O O Si O O O O O Si Si Si Si O O O O O O O O Si O O Si Si Si O O Si O Si O Hf O O O Hf Hf Hf O O O Hf Hf O O O Hf Hf O O Hf O O O O Hf O O Hf Hf Hf O O O O O O Hf O Hf O O O O O Hf O Hf Hf O Hf O Hf O O O O O O Hf O Hf O O O O O Hf Hf O O O O O Th O O O Ge Ge O O O O O O O Th Ge Ge O O O O Ge Ge O", "tags": "101011110110010110111010100010111101110000100001001010100100000101101100222222211122122112121111122112221122211121212121212121212211221212111211111111111111111111111111", "positions_angstrom": [[10.49, 10.145, 12.566], [9.276, 6.598, 9.104], [2.063, 10.508, 11.245], [2.996, 5.014, 5.386], [6.656, 2.187, 11.346], [8.468, 8.436, 11.892], [10.016, 4.784, 12.904], [1.564, 1.246, 13.732], [1.563, 6.036, 7.117], [8.56, 6.225, 10.469], [1.068, 0.806, 12.238], [9.256, 2.443, 7.671], [2.486, 1.594, 9.111], [8.184, 10.289, 13.721], [8.118, 1.306, 7.56], [8.636, 0.436, 11.097], [5.276, 7.852, 10.865], [5.619, 5.34, 8.658], [4.215, 1.349, 10.938], [3.104, 0.514, 10.144], [4.753, 2.434, 15.729], [3.418, 9.474, 7.641], [4.719, 3.53, 12.33], [8.483, 7.932, 8.585], [5.111, 1.154, 13.362], [4.455, 5.193, 6.089], [5.246, 6.572, 5.727], [1.819, 4.564, 6.454], [7.106, 9.474, 14.64], [4.248, 5.209, 7.747], [5.188, 2.045, 12.005], [1.026, 3.54, 10.572], [2.59, 4.39, 13.458], [0.223, 4.674, 11.446], [0.328, 7.123, 9.05], [6.73, 6.309, 12.298], [8.928, 9.928, 12.332], [2.59, 3.994, 10.797], [0.644, 3.569, 8.958], [4.739, 2.2, 7.804], [10.146, 8.079, 6.676], [4.772, 8.794, 7.065], [8.206, 6.849, 11.904], [6.522, 4.073, 8.138], [7.016, 1.912, 6.526], [3.622, 9.763, 9.243], [6.17, 6.789, 8.185], [6.191, 10.2, 10.966], [5.922, 2.996, 7.047], [5.887, 7.631, 6.812], [7.206, 0.904, 10.538], [8.675, 8.676, 7.16], [9.942, 4.339, 18.962], [8.685, 10.321, 7.208], [0.712, 2.141, 11.359], [0.257, 4.085, 6.351], [2.465, 3.141, 6.975], [9.212, 6.201, 12.951], [2.119, 8.528, 7.494], [7.323, 1.287, 8.975], [10.026, 3.853, 7.804], [3.101, 0.407, 6.908], [5.366, 3.873, 5.787], [5.387, 6.352, 11.404], [0.922, 7.451, 7.556], [5.739, 1.513, 14.847], [4.002, 5.979, 12.138], [9.201, 5.213, 8.205], [3.436, 4.453, 12.106], [5.47, 5.262, 10.224], [3.167, 1.871, 7.655], [7.318, 8.254, 6.322], [9.918, 2.298, 23.017], [8.564, 9.302, 24.478], [3.313, 5.798, 24.488], [8.563, 5.798, 24.479], [9.931, 5.797, 23.01], [7.262, 4.046, 24.116], [9.931, 9.299, 23.009], [9.248, 5.832, 20.876], [0.346, 5.063, 14.278], [2.093, 9.357, 19.719], [2.017, 7.548, 24.117], [7.268, 7.549, 24.109], [4.315, 7.734, 15.644], [8.505, 0.562, 22.527], [6.114, 2.3, 24.545], [3.454, 3.628, 16.734], [0.658, 9.278, 18.317], [3.255, 4.041, 22.536], [8.219, 2.49, 18.709], [2.009, 0.55, 24.124], [7.27, 9.407, 20.834], [10.001, 7.72, 18.834], [6.945, 7.479, 19.381], [4.642, 0.488, 19.021], [5.852, 5.892, 18.867], [0.861, 2.298, 24.547], [5.784, 4.046, 22.732], [6.109, 2.136, 19.217], [3.178, 7.569, 20.37], [4.679, 5.799, 23.015], [0.535, 4.046, 22.734], [6.123, 5.804, 24.537], [3.082, 10.032, 15.298], [1.816, 4.211, 18.02], [3.268, 7.55, 22.533], [5.783, 0.552, 22.733], [4.667, 2.3, 23.024], [1.82, 6.154, 20.012], [3.212, 0.581, 20.378], [7.827, 4.87, 14.905], [6.124, 9.297, 24.539], [4.439, 9.229, 20.907], [5.794, 7.55, 22.721], [6.608, 4.299, 19.713], [7.262, 0.551, 24.116], [7.093, 2.05, 20.896], [4.678, 9.3, 23.017], [0.498, 5.889, 18.327], [3.305, 2.301, 24.505], [5.9, 9.325, 19.411], [8.506, 4.039, 22.528], [8.506, 3.844, 20.374], [0.872, 5.802, 24.541], [9.738, 2.272, 20.898], [3.312, 9.301, 24.489], [4.396, 7.797, 18.61], [0.535, 0.553, 22.734], [3.254, 0.562, 22.538], [8.235, 6.42, 15.963], [9.523, 2.661, 15.94], [2.01, 4.045, 24.124], [8.555, 2.3, 24.496], [7.792, 8.35, 15.549], [0.546, 7.549, 22.724], [4.432, 5.93, 20.689], [8.518, 7.551, 22.523], [8.522, 0.584, 20.365], [8.652, 7.748, 20.468], [1.94, 1.928, 19.698], [0.871, 9.296, 24.54], [7.081, 0.305, 18.781], [4.403, 3.202, 18.432], [7.014, 5.868, 17.322], [2.929, 3.966, 20.124], [9.223, 3.402, 13.142], [4.224, 5.515, 17.674], [6.177, 8.698, 13.543], [1.927, 5.732, 14.373], [8.46, 3.271, 14.728], [2.762, 5.488, 15.871], [1.883, 7.525, 17.542], [9.788, 9.343, 20.942], [4.371, 2.277, 20.885], [2.046, 2.19, 16.322], [2.001, 7.455, 14.058], [9.975, 0.272, 18.838], [10.435, 2.33, 17.903], [1.805, 0.712, 15.398], [3.359, 8.566, 14.386], [6.194, 0.058, 15.463], [10.009, 6.111, 16.656], [3.756, 9.095, 12.765], [7.077, 2.297, 14.488], [5.366, 9.126, 12.057], [3.49, 7.001, 17.024], [0.747, -0.067, 16.594]]}, "run_times": ["melt and quench of 2 cells with the learned potential PET-MAD, 64 runs (168 atoms): 2,076 to 5,942 s each on 4 vCPUs (AMD EPYC, Intel Xeon).", "r²SCAN relaxation, 127 runs (168 atoms): 163 to 1,431 s each on 16 vCPUs (AMD EPYC, Intel Xeon).", "HSE06 single point, 4 runs (168 atoms): 518 to 877 s each on 16 vCPUs (AMD EPYC, Intel Xeon)."]}